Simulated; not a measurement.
{"step": "NiCl2* → NiCl* + Cl*", "covered_by": "O*, 10 in the cell, or 9.6 a nm²", "face": "δ-Ni₂Si(100)", "about": "Part of a network of reactions for the thermal atomic layer deposition of Ni2Si on itself. The slab was cut from the crystal at rev-vdW-DF2's lattice (a = 5.016, b = 3.715, c = 7.040 Å), and is 6.9 Å thick, with its lowest 44% of atoms held and Ni outermost. In rev-vdW-DF2 it had the lowest surface energy, by only 1 to 3%, of 57 endings of 9 low-index faces that aren't polar, each in its smallest cell, at chemical potentials midway between those of the film's equilibria with its two neighbouring solids. In rev-vdW-DF2's tests of this slab with Cl, CO and an adatom, a finer k-mesh than the energies' moved an energy of adsorption by up to 0.007 eV (0.5%), a wider cell (where the site was the same) by 0.009 eV (0.7%), and more held layers by 0.07 eV (5.0%), where the percentages are of those energies' mean size. The film is taken to be this form of the crystal, though it may grow in another, or be amorphous.", "method": "Plane-wave PAW DFT in our DFT code. rev-vdW-DF2 made the structures and vibrations, from starts that learned potentials proposed, and r²SCAN+rVV10, optB88-vdW and RPBE are single points on those structures. optB88-vdW is close kin to rev-vdW-DF2, so their agreement shows little. RPBE has no dispersion, so it binds large fragments too weakly, to the slab and to each other. A star marks what is adsorbed. Energies are electronic, with no zero-point energy unless they say so. PET-MAD ran with D3 dispersion. The slab is Ni48Si24, with its lowest 32 atoms held, in a cell of 1.05 nm² by 22.5 Å, with a dipole correction. Its k-mesh is 2×2 shifted for structures and 3×3 for energies, which are extrapolated from a Gaussian smearing of 0.2 eV. Each energy had a search for lower electronic states. rev-vdW-DF2's also tested for a magnet, and the other methods have spin only where it found one. In a bond or a structure the slab's atoms are marked (s) and the layer's (l), and z is from the slab's highest atom under the layer alone. Atoms count as bonded within 1.22 times the sum of their covalent radii plus 0.1 Å, and hollows of different stacking aren't told apart. Wavenumbers are with the slab held still, so by the reduced mass the stretch of a bond to one of its atoms is too low, by up to about half where that atom is much the lighter. The layer is held still too, so the stretch of a heavy atom's bond to one of its light atoms can be several times too low. The layer's copies are spectators, and whatever the equation names is added to them. Every structure has that same count, which stay whole on the slab but are arranged anew, and its energy is taken against the layer alone, as its own search arranged it, which needn't be the lowest way. What is added can squeeze the spectators into the rest of a small cell, which can cost more than on a wide face at this coverage. Only a metal atom that is added, bare or in a complex, may bond to spectators, and not if one of its ligands is their like. Any other bond to one counts as another species, and so as another step. Whether such a layer would form, or last at a process's temperature, isn't tested here. Each reactant and product is at its lowest found, in a cell of its own with the whole layer. But NiCl2* was sought by landing the free molecule, so a lower form may lie behind a barrier. A path may pass through such a form, and the values still count from the given one.", "the_layer_alone_in_rev-vdW-DF2": {"copies_by_their_bonds": {"O to 2 Ni and 1 Si": 6, "O to 2 Si": 2, "O to 1 Ni and 1 Si": 2}, "copies_under_a_slab_atom": 1, "it_rebuilds_the_face": "It moves atoms of the slab by up to about 1.6 Å."}, "search": "The learned potential PET-MAD began 18 scans and 40 guesses with the bonds half made, tried tops in 64 further arrangements of the spectators, and refined the lowest. DFT tried 2 of its lowest paths, and a lower one may exist. Moves between sites, of the spectators too, are taken to be faster than the step.", "known_errors": ["Against 15 barriers of small molecules on Ru, Rh, Ir and NiAl, derived from measurements (three are those of functionals that match molecular beams, one of them RPBE), the mean absolute error was 0.41 eV (46% of the mean size) in rev-vdW-DF2, 0.50 (55%) in r²SCAN+rVV10, 0.35 (39%) in optB88-vdW and 0.16 (18%) in RPBE. On average rev-vdW-DF2 put the 7 from the gas 0.56 eV (77%) too low, the 5 splittings on the surface 0.29 eV (31%) too low and the 3 recombinations 0.28 eV (22%) too high. In rev-vdW-DF2, 29 differences between them of over 0.2 eV (0.87 on average) were 58% off, and 86% had the right sign. So rev-vdW-DF2 missed our pass mark (0.2 eV and 25%, with differences under 50% off and 85% right in sign). RPBE met it. Trends between faces are barely tested. No measured case had a halogen, a precursor or a large ligand, or was on Mo or a silicide.", "In all 26 whole reactions that were checked against tabulated enthalpies (of metal halides, carbonyls and RuO₄), all four methods put the way from the gaseous precursor to the film too far uphill, by a mean 1.6 to 1.9 eV a molecule (47% to 57% of the mean size). Their spread doesn't show this error, and how it's shared among the steps is unknown.", "That check is of clean faces. Among spectators only two values were checked, water's binding among O on Ru and CO's barrier to burning among O on Rh (with 0.44 of a layer, against the measured 0.5), and the mean absolute error was 0.18 eV (20% of the mean size) in rev-vdW-DF2, 0.33 (37%) in r²SCAN+rVV10, 0.18 (21%) in optB88-vdW and 0.27 (30%) in RPBE. These are too few for a pass.", "A lower arrangement may exist. A fragment that is no step's reactant has seldom had such a start.", "Of 161 random states and tops on covered faces, a search twice as long from another seed found one lower by over 0.1 eV for 29 (18%), by 1.12 eV at most, and only a higher one for 25. It found one for 1 of the 2 that had none.", "In 14 random cases with no spin in the narrower cells, VASP's r²SCAN+rVV10 gave the saddles' heights over their two ends within 0.008 eV of this program's on average (1.0% of their mean size), and 0.04 eV at worst."], "outcome": "The top is a saddle that was converged on DFT's forces, with a negative curvature along its mode. DFT relaxations from its two sides gave the structures before and after it. Those could stop at 0.05 eV/Å, so either may be a shelf and no true minimum. The saddle's mode hardly changes the reacting Ni–Cl distance, so it's mainly another motion, such as a turn, a slide or an approach to the slab.", "top_above_the_reactants_eV": {"covered": {"r²SCAN+rVV10": 0.29, "optB88-vdW": 0.65, "RPBE": 0.78}, "clean": {"rev-vdW-DF2": 0.22, "r²SCAN+rVV10": 0.22, "optB88-vdW": 0.24, "RPBE": 0.22}}, "top_above_the_free_molecule_eV": {"covered": {"r²SCAN+rVV10": -3.14, "optB88-vdW": -2.88, "RPBE": -1.33, "signs": "agree"}, "clean": {"rev-vdW-DF2": -3.67, "r²SCAN+rVV10": -3.47, "optB88-vdW": -3.55, "RPBE": -2.52}}, "top_above_the_products_eV": {"covered": {"r²SCAN+rVV10": 1.18, "optB88-vdW": 0.56, "RPBE": 0.48}, "clean": {"rev-vdW-DF2": 0.4, "r²SCAN+rVV10": 0.47, "optB88-vdW": 0.37, "RPBE": 0.34}}, "reaction_energy_eV": {"covered": {"r²SCAN+rVV10": -0.89, "optB88-vdW": 0.09, "RPBE": 0.3, "signs": "differ"}, "clean": {"rev-vdW-DF2": -0.18, "r²SCAN+rVV10": -0.25, "optB88-vdW": -0.13, "RPBE": -0.12}}, "rise_of_the_top_from_the_clean_face_eV": {"r²SCAN+rVV10": 0.33, "RPBE": 1.19, "signs": "agree"}, "entrance": "PET-MAD pressed the molecule through the layer onto the slab and lifted it off in several ways, and DFT relaxed only the highest point of the lowest one or two, with the height of its centre held and springs that keep its bonds from stretching far, which can raise it. A point whose layer then moved by over 0.8 Å is passed over, so the easiest way in may be lower. It lay 2.3 Å from the slab, and at -0.80 eV against the free molecule in rev-vdW-DF2. So no clear barrier over the gas was seen, but the potential may hide one further in. The layer moved by up to 0.7 Å in that relaxation, so a point further in may lie higher.", "rates": {"about": "By transition-state theory, at kT/h over the highest in free energy of the top and the two sides, with no tunnelling, diffusion or count of equivalent paths. Where two fragments meet, a constant is per site, and is to be multiplied by both coverages. The adsorbate's atoms vibrate harmonically on a rigid slab, with imaginary modes and those under 50 cm⁻¹ raised to that, which understates the entropy of what is loosely bound. They leave out the layer's own vibrations and the entropy of its arrangements.", "°C": [200, 300, 400], "forward": {"rev-vdW-DF2_zero_point_change_to_the_top_eV": 0.0, "rev-vdW-DF2_prefactor_over_the_top_at_300_°C_per_s": "1.8e+12", "log10_rate_constant_per_s": {"rev-vdW-DF2": [7.4, 8.2, 8.8], "r²SCAN+rVV10": [9.2, 9.7, 10.1], "optB88-vdW": [5.4, 6.6, 7.4], "RPBE": [4.0, 5.4, 6.4], "range": [5.2, 4.3, 3.7], "range_without_RPBE": [3.8, 3.1, 2.7]}}, "backward": {"rev-vdW-DF2_zero_point_change_to_the_top_eV": -0.01, "rev-vdW-DF2_prefactor_over_the_top_at_300_°C_per_s": "3.3e+12", "log10_rate_constant_per_s": {"rev-vdW-DF2": [5.5, 6.7, 7.6], "r²SCAN+rVV10": [0.0, 2.2, 3.8], "optB88-vdW": [6.6, 7.7, 8.4], "RPBE": [7.5, 8.3, 9.0], "range": [7.5, 6.1, 5.2], "range_without_RPBE": [6.6, 5.5, 4.6]}}, "from_the_gas": {"about": "Of an ideal gas that is trapped at every collision, and then either leaves or takes this step, on 15 sites a nm². It assumes a free way to where the path begins, which may be a ready hole in the layer, so the real chance may be orders of magnitude lower.", "collisions_per_site_and_s_at_10_Pa": [7100.0, 6400.0, 5900.0], "log10_chance_per_collision_if_the_way_in_is_free": {"rev-vdW-DF2": [0.0, 0.0, 0.0], "r²SCAN+rVV10": [0.0, 0.0, 0.0], "optB88-vdW": [0.0, 0.0, 0.0], "RPBE": [0.0, 0.0, 0.0], "range": [0.0, 0.0, 0.0], "range_without_RPBE": [0.0, 0.0, 0.0]}}}, "in_rev-vdW-DF2": {"apart": {"NiCl2*": "Ni to 4 Ni and 1 Si; Cl to 1 Si; Cl to 1 Ni", "NiCl*": "Ni to 4 Ni and 1 Si; Cl to 2 Ni; Ni to a spectator's O (×2)", "Cl*": "Cl to 2 Ni"}, "along_the_path": {"before": {"eV_against_the_top_on_the_structures_mesh": -0.01, "parting_Ni1–Cl2_Å": 2.31, "bonded": "Ni to 4 Ni and 1 Si; Cl to 1 Ni (×2); Ni to a spectator's O"}, "top": {"eV_against_the_top_on_the_structures_mesh": 0.0, "parting_Ni1–Cl2_Å": 2.35, "bonded": "Ni to 4 Ni and 1 Si; Cl to 1 Ni (×2); Ni to a spectator's O"}, "after": {"eV_against_the_top_on_the_structures_mesh": -0.62, "parting_Ni1–Cl2_Å": 3.45, "bonded": "Ni to 4 Ni and 1 Si; Cl to 1 Ni and 1 Si; Cl to 1 Ni; Ni to a spectator's O"}}, "at_the_top": {"bonds_to_the_slab_Å": {"Ni1–Si(s)": [2.26], "Ni1–Ni(s)": [2.44, 2.49, 2.53, 2.62], "Cl2–Ni(s)": [2.16], "Cl3–Ni(s)": [2.3]}, "own_bonds_Å": {"Ni1–Cl2": 2.35, "Ni1–Cl3": 2.17}, "bader_charge_e": -0.36, "bader_charges_e": {"Ni1": 0.45, "Cl2": -0.41, "Cl3": -0.4}, "work_function_eV": {"the_layer_alone": 6.27, "with_it": 6.1}, "wavenumbers_cm-1": "9i 94 98 156 170 188 205 291 341", "to_the_nearest_spectators_Å": ["Ni1–O(l) 1.97", "Cl3–O(l) 3.13", "Cl3–O(l) 3.13"], "structure_Å": "Ni1 0.00 0.00 0.14; Cl2 -0.29 -2.01 1.32; Cl3 -1.02 1.72 0.97; Si(s) -0.59 -0.31 -2.02; Ni(s) 1.67 -0.44 -1.66; Ni(s) -0.78 1.93 -1.31; Ni(s) -2.43 0.23 -0.81; Ni(s) 0.17 -2.26 -0.77; O(l) 1.97 -0.07 0.26; O(l) -3.44 3.28 -0.26; O(l) -0.81 4.78 0.37"}}, "doubts": ["Some of these results are doubtful; see the notes after them."], "notes_on_the_results": {"doubts": ["NiCl2*, with the layer, moves an atom of the slab by about 1.75 Å, so it doesn't simply lie on the face as that was cut.", "In rev-vdW-DF2 1 of 5 starts of NiCl2* didn't stay as they were. The lowest of those became NiCl* + Cl*, 0.13 eV below the given state, which may be short-lived.", "On PET-MAD 18 of 112 starts of NiCl2* broke up, so it may split where it reaches the slab, as most of those starts put it in a ready hole in the layer. Its state is only the lowest that stayed whole.", "NiCl*, with the layer, moves an atom of the slab by about 1.84 Å, so it doesn't simply lie on the face as that was cut.", "Cl*, with the layer, moves an atom of the slab by about 2.02 Å, so it doesn't simply lie on the face as that was cut.", "Cl* has a moment in r²SCAN+rVV10 that differs from rev-vdW-DF2's by over 2 μB, so that energy may include the slab's own magnetism.", "The top, with the layer, moves an atom of the slab by about 1.41 Å, so it doesn't simply lie on the face as that was cut."]}, "run_times": ["a search for a fragment's layers with the learned potential PET-MAD (92 atoms): 3,345 s on 16 vCPUs (AMD EPYC).", "anneals by molecular dynamics, and relaxations with a learned potential, and not DFT (82 atoms): 93 s on one shared H100.", "relaxations with a learned potential, and not DFT (82 atoms): 2 s on one shared H100.", "rev-vdW-DF2 relaxation of a slab in our DFT code, 5 runs (82 atoms): 83 to 163 s each on 16 vCPUs (AMD EPYC, Intel Xeon).", "rev-vdW-DF2 single point on a slab in our DFT code, with a search for lower electronic states, 3 runs (82 to 85 atoms): 73 to 369 s each on 16 vCPUs (AMD EPYC, Intel Xeon).", "a search for a fragment's poses with the learned potential PET-MAD (75 atoms): 474 s on 16 vCPUs (AMD EPYC).", "a search for a step's saddles with the learned potential PET-MAD, 2 runs (75 to 85 atoms): 386 to 1,451 s each on 16 vCPUs (AMD EPYC, Intel Xeon).", "a search for a fragment's poses among spectators with the learned potential PET-MAD (85 atoms): 1,536 s on 16 vCPUs (AMD EPYC).", "rev-vdW-DF2 search for a saddle and its ends in our DFT code, with the learned potential PET-MAD choosing the steps (85 atoms): 1,106 s on 16 vCPUs (Intel Xeon).", "r²SCAN+rVV10 single point on a slab in our DFT code, with a search for lower electronic states, 2 runs (82 to 85 atoms): 141 to 186 s each on 16 vCPUs (AMD EPYC).", "optB88-vdW single point on a slab in our DFT code, with a search for lower electronic states, 2 runs (82 to 85 atoms): 44 to 55 s each on 16 vCPUs (AMD EPYC).", "RPBE single point on a slab in our DFT code, with a search for lower electronic states, 2 runs (82 to 85 atoms): 48 to 50 s each on 16 vCPUs (AMD EPYC).", "rev-vdW-DF2 force constants of an adsorbate by finite differences in our DFT code (85 atoms): 285 s on 16 vCPUs (AMD EPYC)."]}